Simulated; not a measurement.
{"formula": "BaSrAs", "space_group": "P3m1", "property": "one free layer's structure and bands, and the energy to peel it off the crystal", "method": {"name": "r²SCAN+rVV10", "program": "dft", "known_error": "In our tests its exfoliation energies lay within the wide scatter of measurements for three crystals and 35% under the one measurement for a fourth, and of gapless layers only graphene has been compared, whose work function it put 0.3 eV too low."}, "notes": ["The layer is polar, so its work functions are for its lower face and then its upper one, by the heights in its structure.", "The layer's values leave out spin–orbit coupling.", "The layer was relaxed with about 14 Å of vacuum between its images, keeping its symmetry, and wasn't tested for distortions or unstable vibrations. Its cell is converged to about 0.3% by its stress, with any steps made between relaxations in fixed cells.", "The space group and the ground state are the bulk crystal's, as are the sizes of the errors in the later notes, though their warnings about the method hold for the layer too."], "caution": "Some of these results are doubtful; see the notes after them.", "structure": {"free_layer": {"layer_group_in_its_standard_setting": "p3m1", "cell": {"a": 4.625, "b": 4.625, "gamma": 120.0}, "columns": ["element", "x", "y", "height_Å"], "atoms": [["Ba", 0.0, 0.0, -1.674], ["Sr", 0.6667, 0.3333, 1.674], ["As", 0.3333, 0.6667, 0.121]], "relaxed_in": "r²SCAN+rVV10"}, "bulk_crystal": {"cell": {"a": 4.625, "c": 7.856}, "sites": [["Ba", "1a", 0, 0, 0], ["Sr", "1b", "1/3", "2/3", 0.4249], ["As", "1c", "2/3", "1/3", 0.2257]], "relaxed_in": "r²SCAN+rVV10", "starting_structure": "a calculated one from the Alexandria database"}}, "values": {"exfoliation_energy_meV_per_Å2": 39.5, "exfoliation_energy_meV_per_atom": 244, "exfoliation_energy_from_a_better_stacking_meV_per_Å2": 40.2, "layer_band_gap_eV": 0.0, "layer_states_at_fermi_level_per_eV_per_atom": 1.4, "layer_work_function_eV": [3.01, 3.06], "layer_step_in_vacuum_level_eV": 0.05, "layer_magnetic_order": "none", "layer_thickness_between_outermost_nuclei_Å": 3.35, "layer_strain_when_freed_percent": 0.0, "layer_spacing_in_the_crystal_Å": 7.86, "shortest_contact_between_layers_Å": 5.25}, "ground_state": {"method": "r²SCAN+rVV10", "program": "dft", "energy_above_hull_meV_per_atom": 104, "magnetic_order": "none", "kind_of_order_is_decided_in_this_method": false}, "notes_on_the_results": {"notes": ["Those differ slightly, which adds to the error of any difference between the runs, and can by itself fail a check.", "By an estimate from runs of rigid layers, the crystal would gain 0.8 meV/Å² by sliding its layers to another stacking.", "The shortest contact between the crystal's layers is Ba–Sr, which may be partly a chemical bond, unlike those in the van der Waals crystals of our tests.", "The remaining notes are on the crystal's structure and ground state.", "The magnetic order is undecided, since the lowest states are too close to rank with confidence."]}, "run_times": {"this_property": ["r²SCAN+rVV10 single point, 4 runs (3 atoms, 1,296 k-points): 14 to 33 s each on 4 vCPUs (AMD EPYC), summing to 99 s.", "r²SCAN+rVV10 single point (3 atoms, 1,296 k-points): 17 s on 16 vCPUs (AMD EPYC).", "r²SCAN+rVV10 single point, 2 runs (3 atoms, 144 k-points, cell with vacuum): 15 to 23 s each on 4 vCPUs (AMD EPYC).", "r²SCAN+rVV10 relaxation in a fixed cell, 2 runs (3 atoms, 144 k-points, cell with vacuum, 4 steps): 56 to 70 s each on 4 vCPUs (AMD EPYC).", "r²SCAN+rVV10 single point with band energies (3 atoms, 144 k-points, bands at 95 k-points, cell with vacuum): 30 s on 4 vCPUs (AMD EPYC).", "Together these used 24 vCPU-minutes."]}}